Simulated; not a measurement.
{"step": "CCH2CHC* → CCHCHC* + H*", "face": "Ru(0001)", "about": "Part of a network of reactions for the thermal atomic layer deposition of Ru on itself. The slab was cut from the crystal at rev-vdW-DF2's lattice (a = 2.711, c = 4.276 Å), and is 6.4 Å thick, with its lowest 50% of atoms held. In rev-vdW-DF2's tests of this slab with Cl, CO and an adatom, a finer k-mesh than the energies' moved an energy of adsorption by up to 0.01 eV (0.5%), a wider cell (where the site was the same) by 0.01 eV (0.6%), and more held layers by 0.07 eV (3.3%), where the percentages are of those energies' mean size.", "method": "Plane-wave PAW DFT in our DFT code. rev-vdW-DF2 made the structures and vibrations, from starts that learned potentials proposed, and r²SCAN+rVV10, optB88-vdW and RPBE are single points on those structures. optB88-vdW is close kin to rev-vdW-DF2, so their agreement shows little, and RPBE has no dispersion, so it binds large fragments too weakly. A star marks what is adsorbed. Each fragment is alone in its cell on a clean face, where a film that grows is crowded and rough. Energies are electronic, with no zero-point energy unless they say so. The slab is Ru64, with its lowest 32 atoms held, in a cell of 1.02 nm² by 22.5 Å, with a dipole correction. Its k-mesh is 2×2 shifted for structures and 3×3 shifted for energies, which are extrapolated from a Gaussian smearing of 0.2 eV. Each energy had a search for lower electronic states. rev-vdW-DF2's also tested for a magnet, and the other methods have spin only where it found one. Wavenumbers are with the slab held still, so by the reduced mass the stretch of a bond to one of its atoms is too low, by up to about half where that atom is much the lighter. Reactants and products are each at their lowest found, and apart, from runs that aren't among those timed here. Atoms count as bonded within 1.22 times the sum of their covalent radii plus 0.1 Å, and hollows of different stacking aren't told apart.", "search": "The learned potential PET-MAD began 18 scans and 40 guesses with the bonds half made, and refined the lowest, which it also tried at 24 other places. Another learned potential climbed from 32 copies of the lowest tops. DFT tried 1 of the lowest paths, and a lower one may exist. Moves between sites and conformers are taken to be faster than the step. One calculator jumped between all these structures, which is the likely cause of any warning on its trajectory's energy.", "known_errors": ["Against 15 barriers of small molecules on Ru, Rh, Ir and NiAl, derived from measurements (three are those of functionals that match molecular beams, one of them RPBE), the mean absolute error was 0.41 eV (46% of the mean size) in rev-vdW-DF2, 0.50 (55%) in r²SCAN+rVV10, 0.35 (39%) in optB88-vdW and 0.16 (18%) in RPBE. On average rev-vdW-DF2 put the 7 from the gas 0.56 eV (77%) too low, the 5 splittings on the surface 0.29 eV (31%) too low and the 3 recombinations 0.28 eV (22%) too high. In rev-vdW-DF2, 29 differences between them of over 0.2 eV (0.87 on average) were 58% off, and 86% had the right sign. So rev-vdW-DF2 missed our pass mark (0.2 eV and 25%, with differences under 50% off and 85% right in sign). RPBE met it. Trends between faces are barely tested. No measured case had a halogen, a precursor or a large ligand, or was on Mo or a silicide.", "A random 162 steps were searched again on PET-MAD alone, about three times as hard and from another seed. In rev-vdW-DF2 its top was over 0.1 eV lower (about 14% of a typical barrier) in 24, and that much higher in 11. Only 10 of the lower ones were converged saddles that lead to the products, and those were at most 0.5 eV lower.", "As a test of the program alone, VASP made r²SCAN+rVV10 single points on the same structures for 1099 steps of smaller fragments without spin. Its barriers differed from our DFT code's by a mean 0.004 eV (0.6% of their mean size), and by at most 0.03."], "outcome": "The top is a saddle that was converged on DFT's forces, with a negative curvature along its mode. DFT relaxations from its two sides gave the structures before and after it. Those could stop at 0.05 eV/Å, so either may be a shelf and no true minimum.", "top_above_the_reactants_eV": {"rev-vdW-DF2": 0.36, "r²SCAN+rVV10": 0.34, "optB88-vdW": 0.46, "RPBE": 0.48, "range": "0.14 eV, 34% of their mean size (0.12 eV without RPBE)"}, "reaction_energy_eV": {"rev-vdW-DF2": -0.41, "r²SCAN+rVV10": -0.47, "optB88-vdW": -0.33, "RPBE": -0.29, "range": "0.18 eV, 48% of their mean size (0.14 eV without RPBE)", "signs": "agree"}, "rates": {"about": "By transition-state theory, at kT/h over the highest in free energy of the top and the two sides, with no tunnelling, diffusion or count of equivalent paths. Where two fragments meet, a constant is per site, and is to be multiplied by both coverages. The adsorbate's atoms vibrate harmonically on a rigid slab, with imaginary modes and those under 50 cm⁻¹ raised to that, which understates the entropy of what is loosely bound.", "°C": [200, 300, 400], "forward": {"rev-vdW-DF2_zero_point_change_to_the_top_eV": -0.14, "rev-vdW-DF2_prefactor_over_the_top_at_300_°C_per_s": "5.8e+12", "log10_rate_constant_per_s": {"rev-vdW-DF2": [10.3, 10.8, 11.1], "r²SCAN+rVV10": [10.6, 11.0, 11.3], "optB88-vdW": [9.3, 10.0, 10.4], "RPBE": [9.1, 9.8, 10.3], "range": [1.5, 1.2, 1.0], "range_without_RPBE": [1.3, 1.0, 0.9]}}, "backward": {"rev-vdW-DF2_zero_point_change_to_the_top_eV": 0.0, "rev-vdW-DF2_prefactor_over_the_top_at_300_°C_per_s": "7.2e+12", "log10_rate_constant_per_s": {"rev-vdW-DF2": [4.6, 6.0, 7.1], "r²SCAN+rVV10": [4.2, 5.8, 6.8], "optB88-vdW": [4.4, 5.9, 7.0], "RPBE": [4.6, 6.1, 7.1], "range": [0.4, 0.3, 0.3], "range_without_RPBE": [0.4, 0.2, 0.3]}}}, "in_rev-vdW-DF2": {"apart": {"CCH2CHC*": "C to 3 Ru (×2); C to 1 Ru", "CCHCHC*": "C to 3 Ru (×2); C to 1 Ru (×2)", "H*": "H to 3 Ru"}, "along_the_path": {"before": {"eV_against_the_top_on_the_structures_mesh": -0.22, "parting_C4–H5_Å": 1.1, "bonded": "C to 3 Ru (×2); C to 1 Ru"}, "top": {"eV_against_the_top_on_the_structures_mesh": 0.0, "parting_C4–H5_Å": 1.5, "bonded": "C to 3 Ru (×2); C to 1 Ru (×2); H to 1 Ru"}, "after": {"eV_against_the_top_on_the_structures_mesh": -0.66, "parting_C4–H5_Å": 2.69, "bonded": "C to 3 Ru (×2); C to 1 Ru (×2); H to 3 Ru"}}, "at_the_top": {"bonds_to_the_slab_Å": {"C1–Ru(s)": [2.02, 2.02, 2.08], "C2–Ru(s)": [2.31], "C4–Ru(s)": [2.31], "H5–Ru(s)": [1.7], "C7–Ru(s)": [1.99, 2.01, 2.07]}, "own_bonds_Å": {"C1–C2": 1.42, "C2–H3": 1.09, "C2–C4": 1.5, "C4–H6": 1.1, "C4–C7": 1.46}, "bader_charge_e": -0.99, "bader_charges_e": {"C1": -0.48, "C2": -0.09, "H3": 0.06, "C4": -0.04, "H5": -0.04, "H6": 0.08, "C7": -0.49}, "work_function_eV": {"clean": 5.3, "with_it": 4.79}, "d_band_centre_of_the_bonded_atoms_when_clean_eV": -1.46, "largest_move_of_a_slab_atom_Å": 0.15, "wavenumbers_cm-1": "788i 249 262 361 398 489 503 527 543 636 718 779 923 1025 1097 1148 1198 1313 1740 2994 3053", "structure_Å": "C1 0.00 0.00 1.32; C2 -1.13 -0.01 2.19; H3 -1.29 -0.74 2.98; C4 -1.87 1.30 2.21; H5 -3.26 1.04 1.68; H6 -2.34 1.62 3.15; C7 -1.30 2.27 1.29; Ru(s) 1.37 -0.85 0.11; Ru(s) 0.07 1.55 0.04; Ru(s) -1.42 -0.85 0.05; Ru(s) -2.80 1.47 0.10; Ru(s) -1.36 3.91 0.12"}}, "run_times": ["a search for a fragment's poses with the learned potential PET-MAD (71 atoms): 493 s on 16 vCPUs (Intel Xeon).", "a search for a step's saddles with the learned potential PET-MAD (71 atoms): 705 s on 16 vCPUs (AMD EPYC).", "rev-vdW-DF2 search for a saddle and its ends in our DFT code, with the learned potential PET-MAD choosing the steps (71 atoms): 372 s on 16 vCPUs (AMD EPYC).", "rev-vdW-DF2 relaxation of a slab in our DFT code (64 atoms): 29 s on 16 vCPUs (AMD EPYC).", "rev-vdW-DF2 single point on a slab in our DFT code, with a search for lower electronic states, 3 runs (64 to 71 atoms): 16 to 310 s each on 16 vCPUs (AMD EPYC).", "r²SCAN+rVV10 single point on a slab in our DFT code, with a search for lower electronic states, 2 runs (64 to 71 atoms): 130 to 407 s each on 16 vCPUs (AMD EPYC, Intel Xeon).", "optB88-vdW single point on a slab in our DFT code, with a search for lower electronic states, 2 runs (64 to 71 atoms): 32 to 128 s each on 16 vCPUs (AMD EPYC, Intel Xeon).", "RPBE single point on a slab in our DFT code, with a search for lower electronic states, 2 runs (64 to 71 atoms): 24 to 34 s each on 16 vCPUs (AMD EPYC).", "searches for saddles and their ends with a learned potential, and not DFT (71 atoms): 15 s on one shared H100.", "rev-vdW-DF2 force constants of an adsorbate by finite differences in our DFT code, 2 runs (71 atoms): 212 to 308 s each on 16 vCPUs (AMD EPYC)."]}